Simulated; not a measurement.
{"formula": "AgCrO4", "space_group": "Cmcm", "property": "magnetic moments under pressure", "method": {"name": "r²SCAN, from cells of slightly less and more volume with the shape and atoms relaxed, at 0 K", "program": "dft", "known_error": "In our tests of r²SCAN on three strongly magnetic metals, the net moment's fall with pressure was within 12% of the measured one in two of them, but three times too small in YFe₂, and in 29 crystals whose d ln m/d ln V was 1 or more, another meta-GGA found no magnetic order in half, and typically differed by a factor of two in the rest."}, "notes": ["The remaining notes are on the crystal's structure and ground state.", "Without a U, r²SCAN can turn an insulating oxide or halide with moments into a metal.", "r²SCAN can give a metal moments that are too large, or that the real one lacks, and can choose the wrong order."], "caution": "Some of these results are doubtful; see the notes after them.", "structure": {"cell": {"a": 5.709, "b": 8.33, "c": 7.055}, "sites": [["Ag", "4a", 0, 0, 0], ["Cr", "4c", 0, 0.3509, 0.25], ["O", "8f", 0, 0.2419, 0.0561], ["O", "8g", 0.2381, 0.4646, 0.25]], "relaxed_in": "r²SCAN", "starting_structure": "a calculated one from the Materials Project"}, "values": {"log_moment_slope_with_log_volume": 0.53, "hydrostatic_bulk_modulus_GPa": 39.2}, "ground_state": {"method": "r²SCAN", "program": "dft", "energy_above_hull_meV_per_atom": 53, "magnetic_order": "antiferromagnetic"}, "notes_on_the_results": {"notes": ["With 2% less and more volume (steps of 0.02 in ln V), and the shape and atoms relaxed, in the same magnetic order, the pressure changes by +0.81 and −0.76 GPa, which is a bulk modulus of 39.2 GPa. Each 1% of volume changes a by −0.12%, b by 0.60% and c by 0.52%.", "The integral of the spin density's size, which is 0.08 μB per atom, changes by −1.04% when squeezed and by +1.08% when stretched, so d ln m/d ln V is 0.53.", "Its elastic constants didn't settle whether the structure is mechanically stable, and these results are for it with its symmetry kept."]}, "run_times": {"this_property": ["r²SCAN relaxation in a fixed cell, 6 runs (24 atoms, 280 k-points, spin-polarised): from 51 s to 2.2 min (both of those: 2 steps) on 16 vCPUs, summing to 9.0 min."]}}